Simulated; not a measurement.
{"material": "Sm on BP(001)", "family": "semiconductors under one contact", "design": {"semiconductor": "BP", "face": "(001)", "contact": "Sm"}, "name": "Sm on BP(001)", "semiconductor": "BP", "semiconductor_face": "(001)", "contact": "Sm", "contact_structure": "double hcp", "contact_space_group": "P6_3/mmc", "spin": "none, so any magnetic order is left out", "terminating_element": null, "segregated_element": null, "method": "Periodic cells of alternating semiconductor and contact, each with two interfaces and its own orientation of the contact, which takes the strain. The learned potential PET-MAD chose each cell's endings and arrangement. Our DFT code then relaxed all but the semiconductor's middle in r²SCAN (PAW, 480 eV). A barrier joins r²SCAN's Fermi level to the bulk's HSE06 band edges through the electrostatic potential in that middle, with spin–orbit coupling in the valence edge. It and the interface energy are means of the cell's two interfaces. The interface energy is against the bulk semiconductor and the strained contact, whose strain energy is the learned potential's, at the chemical potentials given, which are in the middle of any range that is left free, and against the pure element for any added atoms. That with no reservoir has each cell at the potentials that favour it least, of those that the two crystals allow. A relaxation has settled once its forces are under 0.12 eV/Å and the next step promises under 0.03 eV, or once they are under 0.35 eV/Å and two steps have gained under 0.03 eV.", "check_against_measurements": {"summary": "The calculated electron barriers were compared with 84 published values, for cleanly laid metals and a few silicides on 16 semiconductors, and their difference between two semiconductors under one contact was 0.42 eV off (root mean square), or 0.38 eV without two partly finished cases. Diamond, SiC, GaN and ZnO were then set aside, as their barriers had been 0.6 to 1.2 eV off in separate checks of changing the contact, and on the other eleven it was 0.30 eV off, against 0.58 eV for predicting none, with barriers that were 0.16 eV too low on average, and nearly 0.4 eV on ZnS, ZnTe and CdTe. The difference between two contacts on one III–V crystal was worse than predicting none, and so was that between two nitrides or other such compounds on Si or Ge. On Ge, counting a later comparison, six of the seven contacts that were calculated under 0.35 eV measure 0.49 to 0.60. The ordered alloys, InAs, GaSb, AlSb, AlP, BP, BAs, BeTe, CdSe, the polar faces of CdS, compound contacts on any of these but Si and Ge, hole barriers, interface energies and the effect of changing the face are unchecked.", "properties": {"electron barrier": {"bar": "missed, with an error in a change of 0.42 eV, against a bar of 0.40 and 1.50 for predicting no change, once two partly finished cases are counted", "least_change_taken_as_resolved": "0.45 eV"}}, "failed": {"a barrier's change between two contacts on one III–V crystal": "an error in a change of 0.22 eV, against a bar of 0.40 and 0.17 for predicting no change", "a barrier's change between two nitrides or other such compounds on Si or Ge": "an error in a change of 0.36 eV, against a bar of 0.40 and 0.26 for predicting no change"}}, "known_limit": "Where our DFT code holds a lanthanide's 4f shell in the core, it uses pslibrary's PAW files with an added f projector. That projector was set by agreement with VASP, so a repeat in VASP isn't wholly independent.", "notes": ["the 4f electrons of Sm are held in the core, as for a trivalent atom", "every interface is clean and at 0 K; the search lets the outer 3 to 4 Å of each crystal mix, which for a reactive metal can take up most or all of the contact, as that may be only 11 Å thick", "the search is short and can miss the lowest arrangement, and the barriers have no image lowering or band bending", "the k-mesh is shifted to leave out the zone's centre, so states at a band's very edge aren't sampled; a negative barrier means that the Fermi level lies in the band, and its size is rough", "VASP supplied the band edges' small steps from the k-mesh to the true extrema, and the spin–orbit shift", "the learned potential was given Y in place of Sm"], "caution": "Some of these results are doubtful; see the notes after them.", "electron_barrier_eV": 0.88, "hole_barrier_eV": 1.07, "hse06_band_gap_eV": 1.95, "interface_energy_J_per_m2": -0.34, "interface_energy_with_no_reservoir_J_per_m2": 0.04, "values_are": "means over the cells", "cells_without_a_result": 0, "barrier_standard_error_eV": 0.1, "barrier_standard_error_is": "from the 0.14 eV by which such a contact's cells usually scatter", "chemical_potentials_against_the_elements_eV": {"B": -0.48, "P": -0.48, "Sm": 0.0}, "cells": [{"contact_face": "(0001)", "contact_strains_percent": [6.2, -2.3], "area_angstrom2": 71.9, "formula": "B63P70Sm48", "electron_barrier_eV": 0.95, "hole_barrier_eV": 1.0, "interface_energy_J_per_m2": -0.34, "rough_electron_barriers_at_the_semiconductors_upper_and_lower_faces_from_the_field_in_its_middle_eV": [0.87, 1.02], "k_mesh": [4, 4, 1], "largest_force_eV_per_angstrom": 0.085, "relaxation_settled": true, "thickest_mixed_layer_angstrom": 0.0, "contact_atoms": 48, "contact_atoms_over_3.6_angstrom_from_the_semiconductors": 36, "structure_from_the_learned_potential": {"lattice_angstrom": [[3.205, 6.409, 0.0], [-9.614, 3.205, 0.0], [0.546, -0.509, 44.692]], "species": ["Sm", "Sm", "Sm", "Sm", "Sm", "Sm", "Sm", "Sm", "Sm", "Sm", "Sm", "Sm", "P", "P", "P", "P", "P", "P", "P", "B", "B", "B", "B", "B", "B", "B", "P", "P", "P", "P", "P", "P", "P", "B", "B", "B", "B", "B", "B", "B", "P", "P", "P", "P", "P", "P", "P", "B", "B", "B", "B", "B", "B", "B", "P", "P", "P", "P", "P", "P", "P", "B", "B", "B", "B", "B", "B", "B", "P", "P", "P", "P", "P", "P", "P", "B", "B", "B", "B", "B", "B", "B", "P", "P", "P", "P", "P", "P", "P", "B", "B", "B", "B", "B", "B", "B", "P", "P", "P", "P", "P", "P", "P", "B", "B", "B", "B", "B", "B", "B", "P", "P", "P", "P", "P", "P", "P", "B", "B", "B", "B", "B", "B", "B", "P", "P", "P", "P", "P", "P", "P", "B", "B", "B", "B", "B", "B", "B", "P", "P", "P", "P", "P", "P", "P", "Sm", "Sm", "Sm", "Sm", "Sm", "Sm", "Sm", "Sm", "Sm", "Sm", "Sm", "Sm", "Sm", "Sm", "Sm", "Sm", "Sm", "Sm", "Sm", "Sm", "Sm", "Sm", "Sm", "Sm", "Sm", "Sm", "Sm", "Sm", "Sm", "Sm", "Sm", "Sm", "Sm", "Sm", "Sm", "Sm"], "cartesian_positions_angstrom": [[-2.127, 6.911, -15.237], [0.048, 3.606, -15.184], [-5.764, 6.758, -15.176], [-1.78, 0.641, -15.131], [-3.935, 3.657, -15.094], [-7.708, 3.656, -15.051], [-1.804, 4.778, -12.638], [2.002, 4.848, -12.609], [-3.67, 7.83, -12.161], [-5.97, 4.908, -12.084], [-3.325, 1.511, -11.856], [0.105, 1.738, -11.825], [-7.964, 3.154, -10.262], [1.624, 6.287, -10.259], [-1.673, 6.219, -10.248], [-1.628, 3.379, -10.248], [1.688, 3.379, -10.249], [-4.852, 3.202, -10.234], [-4.809, 6.414, -10.14], [0.022, 3.213, -9.128], [-0.012, 6.408, -9.126], [-9.594, 3.215, -9.1], [-3.221, 3.196, -9.088], [-6.414, 3.2, -9.044], [-3.211, 6.396, -9.032], [-6.401, 6.424, -9.028], [0.009, 1.614, -7.972], [-3.203, 1.592, -7.966], [0.006, 4.81, -7.957], [-3.19, 8.005, -7.913], [-3.229, 4.79, -7.916], [-6.422, 4.81, -7.916], [-6.386, 8.032, -7.918], [-1.598, 1.601, -6.832], [-1.6, 4.797, -6.814], [-4.793, 1.599, -6.803], [1.606, 4.819, -6.81], [-8.021, 4.812, -6.803], [-4.819, 4.803, -6.786], [-4.796, 8.015, -6.787], [-1.599, 3.198, -5.678], [-1.598, 6.402, -5.672], [-8.014, 6.416, -5.672], [1.603, 6.416, -5.676], [-4.804, 3.198, -5.661], [-4.808, 6.409, -5.659], [-8.012, 3.21, -5.662], [-0.001, 0.001, -4.534], [-0.001, 3.205, -4.535], [-6.408, 3.205, -4.53], [-6.412, 6.41, -4.532], [0.002, 6.41, -4.536], [-3.2, 3.204, -4.534], [-3.201, 6.409, -4.533], [0.0, 1.602, -3.399], [0.0, 4.807, -3.399], [-6.409, 4.807, -3.399], [-6.409, 8.012, -3.399], [-3.205, 1.602, -3.399], [-3.205, 4.807, -3.399], [-3.205, 8.012, -3.399], [-4.807, 8.012, -2.266], [-8.012, 4.807, -2.266], [-4.807, 1.602, -2.266], [-4.807, 4.807, -2.266], [1.602, 4.807, -2.266], [-1.602, 1.602, -2.266], [-1.602, 4.807, -2.266], [-8.012, 3.205, -1.133], [-8.012, 6.409, -1.133], [-4.807, 3.205, -1.133], [-4.807, 6.409, -1.133], [1.602, 6.409, -1.133], [-1.602, 3.205, -1.133], [-1.602, 6.409, -1.133], [-3.205, 6.409, 0.0], [-6.409, 3.205, 0.0], [0.0, 6.409, 0.0], [-3.205, 3.205, 0.0], [-6.409, 6.409, 0.0], [-9.614, 3.205, 0.0], [0.0, 3.205, 0.0], [-3.205, 8.012, 1.133], [-6.409, 4.807, 1.133], [-3.205, 1.602, 1.133], [-3.205, 4.807, 1.133], [-6.409, 8.012, 1.133], [0.0, 1.602, 1.133], [0.0, 4.807, 1.133], [-1.602, 4.807, 2.266], [-4.807, 1.602, 2.266], [1.602, 4.807, 2.266], [-1.602, 1.602, 2.266], [-4.807, 4.807, 2.266], [-4.807, 8.012, 2.266], [-8.012, 4.807, 2.266], [-1.602, 6.409, 3.399], [-4.807, 3.205, 3.399], [1.602, 6.409, 3.399], [-1.602, 3.205, 3.399], [-4.807, 6.409, 3.399], [-8.012, 3.205, 3.399], [1.602, 3.205, 3.399], [-0.005, 3.222, 4.535], [-0.003, 6.418, 4.547], [-6.409, 6.407, 4.519], [-9.616, 3.222, 4.529], [-3.2, 3.196, 4.543], [-3.199, 6.39, 4.538], [-6.409, 3.192, 4.527], [-0.012, 4.821, 5.684], [-3.204, 1.606, 5.702], [-6.418, 8.016, 5.634], [-0.015, 1.63, 5.67], [-3.193, 4.783, 5.686], [-3.195, 7.991, 5.661], [-6.404, 4.799, 5.646], [-4.82, 7.978, 6.749], [-8.008, 4.844, 6.763], [1.611, 4.849, 6.784], [-4.811, 4.755, 6.794], [-1.613, 7.998, 6.84], [-1.6, 4.798, 6.86], [-1.597, 1.631, 6.857], [-8.014, 3.201, 7.803], [-4.827, 6.352, 7.878], [1.615, 3.27, 7.898], [1.622, 6.423, 7.965], [-1.611, 6.404, 7.99], [-4.825, 3.176, 7.995], [-1.599, 3.218, 8.05], [-6.505, 3.202, 9.014], [-9.531, 3.202, 9.021], [-6.406, 6.404, 9.03], [-3.271, 6.38, 9.069], [0.078, 3.242, 9.112], [0.019, 6.411, 9.123], [-3.242, 3.21, 9.186], [-3.634, 8.003, 10.146], [-6.824, 4.794, 10.155], [0.481, 1.576, 10.159], [-5.993, 8.004, 10.163], [-3.515, 4.86, 10.294], [0.172, 4.846, 10.302], [-3.148, 1.558, 10.311], [-1.752, 6.389, 11.83], [2.007, 6.414, 11.918], [-5.401, 6.137, 12.233], [-3.324, 3.187, 12.462], [0.382, 3.231, 12.468], [-7.197, 3.126, 12.495], [-7.175, 7.46, 15.078], [0.219, 7.344, 15.104], [-3.466, 7.313, 15.11], [-1.43, 4.26, 15.171], [-5.241, 4.195, 15.188], [-8.99, 4.289, 15.19], [-7.038, 3.114, 18.037], [-5.397, 6.32, 18.05], [0.491, 3.154, 18.037], [-3.262, 3.12, 18.025], [2.062, 6.351, 18.061], [-1.661, 6.339, 18.063], [-5.672, 8.45, 20.922], [-7.286, 5.255, 20.928], [-1.403, 2.065, 20.928], [-5.138, 2.056, 20.916], [0.205, 5.256, 20.934], [-3.543, 5.254, 20.934], [-6.988, 3.13, 23.796], [-5.403, 6.341, 23.824], [0.481, 3.154, 23.831], [-3.259, 3.147, 23.81], [2.102, 6.342, 23.798], [-1.65, 6.337, 23.802], [-3.498, 7.414, 26.683], [-5.16, 4.201, 26.713], [-8.861, 4.235, 26.681], [-2.981, 1.024, 26.657], [-7.234, 7.46, 26.752], [-1.408, 4.211, 26.74]]}, "structure_relaxed_in_r2scan": {"lattice_angstrom": [[3.205, 6.409, 0.0], [-9.614, 3.205, 0.0], [0.571, -0.422, 44.922]], "species": ["Sm", "Sm", "Sm", "Sm", "Sm", "Sm", "Sm", "Sm", "Sm", "Sm", "Sm", "Sm", "P", "P", "P", "P", "P", "P", "P", "B", "B", "B", "B", "B", "B", "B", "P", "P", "P", "P", "P", "P", "P", "B", "B", "B", "B", "B", "B", "B", "P", "P", "P", "P", "P", "P", "P", "B", "B", "B", "B", "B", "B", "B", "P", "P", "P", "P", "P", "P", "P", "B", "B", "B", "B", "B", "B", "B", "P", "P", "P", "P", "P", "P", "P", "B", "B", "B", "B", "B", "B", "B", "P", "P", "P", "P", "P", "P", "P", "B", "B", "B", "B", "B", "B", "B", "P", "P", "P", "P", "P", "P", "P", "B", "B", "B", "B", "B", "B", "B", "P", "P", "P", "P", "P", "P", "P", "B", "B", "B", "B", "B", "B", "B", "P", "P", "P", "P", "P", "P", "P", "B", "B", "B", "B", "B", "B", "B", "P", "P", "P", "P", "P", "P", "P", "Sm", "Sm", "Sm", "Sm", "Sm", "Sm", "Sm", "Sm", "Sm", "Sm", "Sm", "Sm", "Sm", "Sm", "Sm", "Sm", "Sm", "Sm", "Sm", "Sm", "Sm", "Sm", "Sm", "Sm", "Sm", "Sm", "Sm", "Sm", "Sm", "Sm", "Sm", "Sm", "Sm", "Sm", "Sm", "Sm"], "cartesian_positions_angstrom": [[-2.236, 6.936, -15.353], [0.038, 3.359, -15.248], [-5.848, 6.757, -15.346], [-1.896, 0.475, -15.259], [-3.885, 3.573, -15.241], [-7.696, 3.509, -15.287], [-1.669, 4.845, -12.661], [1.908, 4.798, -12.626], [-3.827, 7.795, -12.243], [-5.834, 4.801, -12.484], [-3.366, 1.675, -11.87], [0.156, 1.631, -11.892], [-7.958, 3.1, -10.243], [1.596, 6.315, -10.266], [-1.687, 6.408, -10.256], [-1.592, 3.295, -10.267], [1.681, 3.265, -10.235], [-4.847, 3.474, -10.16], [-4.828, 6.126, -10.136], [0.025, 3.195, -9.14], [-0.027, 6.429, -9.144], [-9.604, 3.198, -9.129], [-3.191, 3.237, -9.103], [-6.422, 3.22, -9.04], [-3.216, 6.37, -9.058], [-6.409, 6.368, -9.039], [0.002, 1.597, -7.97], [-3.212, 1.61, -7.975], [-0.001, 4.808, -7.985], [-3.204, 7.999, -7.941], [-3.179, 4.798, -7.902], [-6.446, 4.797, -7.882], [-6.39, 8.004, -7.955], [-1.605, 1.604, -6.834], [-1.579, 4.798, -6.797], [-4.804, 1.593, -6.816], [1.603, 4.813, -6.836], [-8.039, 4.805, -6.783], [-4.807, 4.796, -6.792], [-4.802, 8.017, -6.805], [-1.593, 3.193, -5.671], [-1.591, 6.407, -5.669], [-8.021, 6.417, -5.674], [1.603, 6.411, -5.686], [-4.808, 3.192, -5.666], [-4.806, 6.408, -5.671], [-8.019, 3.202, -5.661], [-0.004, -0.001, -4.535], [0.001, 3.206, -4.531], [-6.411, 3.204, -4.532], [-6.411, 6.412, -4.538], [0.007, 6.41, -4.537], [-3.202, 3.203, -4.537], [-3.202, 6.41, -4.537], [0.0, 1.602, -3.399], [0.0, 4.807, -3.399], [-6.409, 4.807, -3.399], [-6.409, 8.012, -3.399], [-3.205, 1.602, -3.399], [-3.205, 4.807, -3.399], [-3.205, 8.012, -3.399], [-4.807, 8.012, -2.266], [-8.012, 4.807, -2.266], [-4.807, 1.602, -2.266], [-4.807, 4.807, -2.266], [1.602, 4.807, -2.266], [-1.602, 1.602, -2.266], [-1.602, 4.807, -2.266], [-8.012, 3.205, -1.133], [-8.012, 6.409, -1.133], [-4.807, 3.205, -1.133], [-4.807, 6.409, -1.133], [1.602, 6.409, -1.133], [-1.602, 3.205, -1.133], [-1.602, 6.409, -1.133], [-3.205, 6.409, 0.0], [-6.409, 3.205, 0.0], [0.0, 6.409, 0.0], [-3.205, 3.205, 0.0], [-6.409, 6.409, 0.0], [-9.614, 3.205, 0.0], [0.0, 3.205, 0.0], [-3.205, 8.012, 1.133], [-6.409, 4.807, 1.133], [-3.205, 1.602, 1.133], [-3.205, 4.807, 1.133], [-6.409, 8.012, 1.133], [0.0, 1.602, 1.133], [0.0, 4.807, 1.133], [-1.602, 4.807, 2.266], [-4.807, 1.602, 2.266], [1.602, 4.807, 2.266], [-1.602, 1.602, 2.266], [-4.807, 4.807, 2.266], [-4.807, 8.012, 2.266], [-8.012, 4.807, 2.266], [-1.602, 6.409, 3.399], [-4.807, 3.205, 3.399], [1.602, 6.409, 3.399], [-1.602, 3.205, 3.399], [-4.807, 6.409, 3.399], [-8.012, 3.205, 3.399], [1.602, 3.205, 3.399], [-0.004, 3.22, 4.537], [-0.003, 6.417, 4.545], [-6.409, 6.408, 4.521], [-9.614, 3.22, 4.531], [-3.201, 3.196, 4.544], [-3.201, 6.394, 4.537], [-6.409, 3.195, 4.529], [-0.009, 4.823, 5.684], [-3.207, 1.602, 5.701], [-6.416, 8.017, 5.639], [-0.012, 1.627, 5.67], [-3.192, 4.787, 5.683], [-3.195, 7.994, 5.663], [-6.404, 4.801, 5.647], [-4.817, 7.983, 6.754], [-8.006, 4.843, 6.765], [1.614, 4.851, 6.787], [-4.81, 4.76, 6.79], [-1.616, 7.996, 6.839], [-1.599, 4.803, 6.852], [-1.597, 1.628, 6.849], [-8.013, 3.206, 7.818], [-4.82, 6.354, 7.882], [1.618, 3.268, 7.898], [1.622, 6.427, 7.97], [-1.611, 6.402, 7.995], [-4.828, 3.18, 7.983], [-1.599, 3.217, 8.03], [-6.504, 3.203, 9.022], [-9.53, 3.213, 9.031], [-6.396, 6.405, 9.029], [-3.271, 6.371, 9.081], [0.075, 3.242, 9.1], [0.021, 6.411, 9.136], [-3.241, 3.211, 9.164], [-3.628, 8.007, 10.131], [-6.798, 4.809, 10.14], [0.467, 1.605, 10.151], [-5.988, 8.004, 10.134], [-3.497, 4.822, 10.29], [0.147, 4.81, 10.292], [-3.162, 1.601, 10.294], [-1.77, 6.403, 11.843], [1.994, 6.416, 11.894], [-5.436, 6.195, 12.334], [-3.317, 3.154, 12.605], [0.379, 3.22, 12.595], [-7.137, 3.133, 12.536], [-7.186, 7.491, 15.229], [0.254, 7.365, 15.22], [-3.483, 7.381, 15.216], [-1.423, 4.365, 15.276], [-5.23, 4.259, 15.306], [-8.977, 4.223, 15.267], [-7.083, 3.178, 18.142], [-5.417, 6.375, 18.129], [0.467, 3.172, 18.078], [-3.266, 3.168, 18.088], [2.026, 6.364, 18.147], [-1.702, 6.384, 18.126], [-5.682, 8.45, 21.009], [-7.292, 5.275, 21.006], [-1.374, 2.047, 21.01], [-5.108, 2.053, 20.997], [0.181, 5.25, 21.005], [-3.551, 5.275, 21.01], [-7.001, 3.152, 23.852], [-5.428, 6.373, 23.907], [0.463, 3.168, 23.927], [-3.242, 3.186, 23.89], [2.071, 6.363, 23.856], [-1.675, 6.386, 23.865], [-3.512, 7.401, 26.713], [-5.156, 4.194, 26.778], [-8.884, 4.212, 26.749], [-2.977, 1.046, 26.733], [-7.26, 7.449, 26.825], [-1.358, 4.232, 26.861]]}}, {"contact_face": "(0001)", "contact_strains_percent": [5.3, 1.3], "area_angstrom2": 61.6, "formula": "B54P60Sm25", "electron_barrier_eV": 0.82, "hole_barrier_eV": 1.13, "interface_energy_J_per_m2": -0.34, "k_mesh": [4, 4, 1], "largest_force_eV_per_angstrom": 0.036, "relaxation_settled": true, "thickest_mixed_layer_angstrom": 0.0, "contact_atoms": 25, "contact_atoms_over_3.6_angstrom_from_the_semiconductors": 15, "structure_from_the_learned_potential": {"lattice_angstrom": [[-6.409, 0.0, 0.0], [-3.205, -9.614, 0.0], [-1.514, -1.169, 36.052]], "species": ["Sm", "Sm", "Sm", "Sm", "Sm", "Sm", "Sm", "Sm", "Sm", "Sm", "P", "P", "P", "P", "P", "P", "B", "B", "B", "B", "B", "B", "P", "P", "P", "P", "P", "P", "B", "B", "B", "B", "B", "B", "P", "P", "P", "P", "P", "P", "B", "B", "B", "B", "B", "B", "P", "P", "P", "P", "P", "P", "B", "B", "B", "B", "B", "B", "P", "P", "P", "P", "P", "P", "B", "B", "B", "B", "B", "B", "P", "P", "P", "P", "P", "P", "B", "B", "B", "B", "B", "B", "P", "P", "P", "P", "P", "P", "B", "B", "B", "B", "B", "B", "P", "P", "P", "P", "P", "P", "B", "B", "B", "B", "B", "B", "P", "P", "P", "P", "P", "P", "B", "B", "B", "B", "B", "B", "P", "P", "P", "P", "P", "P", "Sm", "Sm", "Sm", "Sm", "Sm", "Sm", "Sm", "Sm", "Sm", "Sm", "Sm", "Sm", "Sm", "Sm", "Sm"], "cartesian_positions_angstrom": [[-5.374, -7.751, -15.17], [-2.182, -2.051, -15.165], [-2.255, -5.938, -15.167], [-5.452, -3.84, -15.149], [-5.469, -0.069, -15.111], [-6.434, -5.889, -12.53], [-3.232, -3.956, -12.499], [-3.189, -0.091, -12.47], [-6.424, -2.002, -11.93], [-3.22, -7.717, -11.916], [-4.866, -0.025, -10.34], [-1.538, -0.025, -10.332], [-4.794, -5.941, -10.173], [-1.61, -3.651, -10.157], [-8.023, -5.961, -10.162], [-4.799, -3.63, -10.145], [-3.202, -0.006, -9.21], [-6.404, -0.003, -9.128], [-6.405, -6.305, -9.044], [-6.41, -3.292, -9.031], [-3.205, -6.32, -9.028], [-3.201, -3.297, -9.014], [-6.406, -8.002, -8.044], [-3.201, -1.606, -8.022], [-3.204, -7.997, -7.992], [-6.408, -1.618, -7.985], [-6.41, -4.807, -7.805], [-3.205, -4.806, -7.797], [-8.002, -7.999, -6.86], [-4.814, -8.001, -6.858], [-4.799, -1.611, -6.849], [-1.606, -1.61, -6.847], [-4.808, -4.808, -6.715], [-1.602, -4.807, -6.715], [-1.604, -3.18, -5.648], [-4.809, -9.61, -5.71], [-4.804, -3.181, -5.649], [-8.008, -9.61, -5.711], [-8.006, -6.434, -5.651], [-4.811, -6.435, -5.651], [-6.409, -6.422, -4.522], [-6.408, -3.19, -4.524], [-3.204, -6.423, -4.526], [-3.205, -3.192, -4.522], [-6.408, -9.613, -4.555], [-3.204, -9.612, -4.558], [-6.409, -4.807, -3.399], [-6.409, -1.602, -3.399], [-3.205, -4.807, -3.399], [-3.205, -1.602, -3.399], [-6.409, -8.012, -3.399], [-3.205, -8.012, -3.399], [-4.807, -8.012, -2.266], [-4.807, -4.807, -2.266], [-8.012, -8.012, -2.266], [-1.602, -4.807, -2.266], [-1.602, -1.602, -2.266], [-4.807, -1.602, -2.266], [-4.807, -6.409, -1.133], [-4.807, -3.205, -1.133], [-8.012, -6.409, -1.133], [-1.602, -3.205, -1.133], [-1.602, 0.0, -1.133], [-4.807, 0.0, -1.133], [0.0, 0.0, 0.0], [-3.205, -6.409, 0.0], [-3.205, 0.0, 0.0], [-6.409, -6.409, 0.0], [-6.409, -3.205, 0.0], [-3.205, -3.205, 0.0], [-3.205, -8.012, 1.133], [-3.205, -4.807, 1.133], [-6.409, -8.012, 1.133], [-6.409, -4.807, 1.133], [-6.409, -1.602, 1.133], [-3.205, -1.602, 1.133], [-4.807, -1.602, 2.266], [-8.012, -8.012, 2.266], [-1.602, -1.602, 2.266], [-4.807, -8.012, 2.266], [-4.807, -4.807, 2.266], [-1.602, -4.807, 2.266], [-8.012, -9.614, 3.399], [-8.012, -6.409, 3.399], [-4.807, -9.614, 3.399], [-4.807, -6.409, 3.399], [-4.807, -3.205, 3.399], [-1.602, -3.205, 3.399], [-3.206, -3.205, 4.532], [-3.206, -0.004, 4.536], [-6.408, -3.205, 4.531], [0.001, -0.005, 4.535], [-3.206, -6.405, 4.535], [-6.408, -6.405, 4.535], [-3.207, -1.613, 5.674], [-6.41, -8.011, 5.661], [-6.409, -1.613, 5.674], [-3.206, -8.012, 5.661], [-3.207, -4.798, 5.675], [-6.409, -4.798, 5.675], [-4.808, -8.017, 6.793], [-8.013, -8.007, 6.792], [-1.604, -4.794, 6.809], [-1.604, -1.617, 6.809], [-4.808, -1.615, 6.816], [-4.808, -4.796, 6.818], [-4.809, -6.415, 7.92], [-8.014, -6.4, 7.917], [-1.604, -0.011, 7.916], [-8.013, -9.611, 7.917], [-1.604, -3.206, 7.971], [-4.81, -3.205, 7.99], [-6.419, -6.41, 9.046], [-3.201, -6.41, 9.048], [-0.008, -0.001, 9.043], [-3.201, 0.0, 9.045], [-3.188, -3.205, 9.139], [-6.433, -3.205, 9.142], [-3.208, -8.016, 10.17], [-6.414, -8.012, 10.171], [-3.281, -4.86, 10.265], [-6.339, -4.864, 10.265], [-6.339, -1.547, 10.264], [-3.278, -1.55, 10.263], [-1.596, -3.205, 11.897], [-4.809, -9.19, 12.089], [-8.021, -6.832, 12.083], [-4.802, -1.303, 12.553], [-4.805, -5.066, 12.562], [-5.828, -7.144, 15.114], [-9.03, -8.833, 15.119], [-2.547, -1.318, 15.144], [-2.534, -5.055, 15.148], [-5.873, -3.166, 15.201], [-4.773, -1.239, 18.021], [-4.759, -8.974, 18.008], [-7.964, -7.01, 18.034], [-4.768, -5.132, 17.998], [-1.56, -3.165, 18.045]]}, "structure_relaxed_in_r2scan": {"lattice_angstrom": [[-6.409, 0.0, 0.0], [-3.205, -9.614, 0.0], [-1.594, -1.229, 36.285]], "species": ["Sm", "Sm", "Sm", "Sm", "Sm", "Sm", "Sm", "Sm", "Sm", "Sm", "P", "P", "P", "P", "P", "P", "B", "B", "B", "B", "B", "B", "P", "P", "P", "P", "P", "P", "B", "B", "B", "B", "B", "B", "P", "P", "P", "P", "P", "P", "B", "B", "B", "B", "B", "B", "P", "P", "P", "P", "P", "P", "B", "B", "B", "B", "B", "B", "P", "P", "P", "P", "P", "P", "B", "B", "B", "B", "B", "B", "P", "P", "P", "P", "P", "P", "B", "B", "B", "B", "B", "B", "P", "P", "P", "P", "P", "P", "B", "B", "B", "B", "B", "B", "P", "P", "P", "P", "P", "P", "B", "B", "B", "B", "B", "B", "P", "P", "P", "P", "P", "P", "B", "B", "B", "B", "B", "B", "P", "P", "P", "P", "P", "P", "Sm", "Sm", "Sm", "Sm", "Sm", "Sm", "Sm", "Sm", "Sm", "Sm", "Sm", "Sm", "Sm", "Sm", "Sm"], "cartesian_positions_angstrom": [[-5.331, -7.683, -15.31], [-2.13, -1.969, -15.343], [-2.267, -5.889, -15.271], [-5.478, -3.758, -15.267], [-5.471, -0.006, -15.258], [-6.447, -5.816, -12.61], [-3.247, -3.818, -12.616], [-3.204, -0.014, -12.648], [-6.412, -1.935, -11.945], [-3.198, -7.685, -11.934], [-4.822, 0.001, -10.334], [-1.585, 0.002, -10.329], [-4.807, -5.967, -10.167], [-1.609, -3.636, -10.168], [-8.008, -5.98, -10.157], [-4.802, -3.62, -10.161], [-3.205, 0.0, -9.192], [-6.409, 0.003, -9.157], [-6.408, -6.306, -9.041], [-6.412, -3.281, -9.048], [-3.207, -6.326, -9.045], [-3.205, -3.303, -9.038], [-6.408, -8.0, -8.027], [-3.204, -1.61, -8.023], [-3.205, -7.999, -7.997], [-6.41, -1.609, -7.998], [-6.408, -4.8, -7.823], [-3.204, -4.808, -7.819], [-8.007, -7.997, -6.854], [-4.812, -7.999, -6.853], [-4.802, -1.613, -6.853], [-1.606, -1.611, -6.852], [-4.807, -4.806, -6.725], [-1.601, -4.805, -6.726], [-1.606, -3.181, -5.655], [-4.808, -9.611, -5.712], [-4.804, -3.182, -5.655], [-8.01, -9.612, -5.714], [-8.008, -6.429, -5.655], [-4.81, -6.431, -5.655], [-6.409, -6.421, -4.523], [-6.409, -3.193, -4.527], [-3.205, -6.421, -4.527], [-3.205, -3.193, -4.523], [-6.41, -9.614, -4.558], [-3.204, -9.614, -4.558], [-6.409, -4.807, -3.399], [-6.409, -1.602, -3.399], [-3.205, -4.807, -3.399], [-3.205, -1.602, -3.399], [-6.409, -8.012, -3.399], [-3.205, -8.012, -3.399], [-4.807, -8.012, -2.266], [-4.807, -4.807, -2.266], [-8.012, -8.012, -2.266], [-1.602, -4.807, -2.266], [-1.602, -1.602, -2.266], [-4.807, -1.602, -2.266], [-4.807, -6.409, -1.133], [-4.807, -3.205, -1.133], [-8.012, -6.409, -1.133], [-1.602, -3.205, -1.133], [-1.602, 0.0, -1.133], [-4.807, 0.0, -1.133], [0.0, 0.0, 0.0], [-3.205, -6.409, 0.0], [-3.205, 0.0, 0.0], [-6.409, -6.409, 0.0], [-6.409, -3.205, 0.0], [-3.205, -3.205, 0.0], [-3.205, -8.012, 1.133], [-3.205, -4.807, 1.133], [-6.409, -8.012, 1.133], [-6.409, -4.807, 1.133], [-6.409, -1.602, 1.133], [-3.205, -1.602, 1.133], [-4.807, -1.602, 2.266], [-8.012, -8.012, 2.266], [-1.602, -1.602, 2.266], [-4.807, -8.012, 2.266], [-4.807, -4.807, 2.266], [-1.602, -4.807, 2.266], [-8.012, -9.614, 3.399], [-8.012, -6.409, 3.399], [-4.807, -9.614, 3.399], [-4.807, -6.409, 3.399], [-4.807, -3.205, 3.399], [-1.602, -3.205, 3.399], [-3.206, -3.205, 4.534], [-3.206, -0.004, 4.538], [-6.407, -3.205, 4.534], [0.001, -0.002, 4.537], [-3.206, -6.406, 4.538], [-6.408, -6.408, 4.538], [-3.207, -1.612, 5.676], [-6.413, -8.013, 5.666], [-6.406, -1.611, 5.674], [-3.208, -8.012, 5.666], [-3.207, -4.797, 5.676], [-6.407, -4.799, 5.674], [-4.812, -8.012, 6.8], [-8.016, -8.012, 6.799], [-1.601, -4.794, 6.804], [-1.6, -1.615, 6.804], [-4.806, -1.616, 6.828], [-4.807, -4.794, 6.827], [-4.814, -6.407, 7.932], [-8.017, -6.4, 7.915], [-1.607, -0.011, 7.917], [-8.019, -9.617, 7.934], [-1.594, -3.204, 7.964], [-4.806, -3.205, 8.007], [-6.426, -6.405, 9.057], [-3.204, -6.405, 9.057], [-0.016, -0.006, 9.06], [-3.203, -0.008, 9.06], [-3.169, -3.205, 9.146], [-6.423, -3.206, 9.156], [-3.234, -8.011, 10.165], [-6.441, -8.011, 10.161], [-3.255, -4.853, 10.248], [-6.374, -4.859, 10.26], [-6.374, -1.552, 10.263], [-3.258, -1.561, 10.255], [-1.619, -3.207, 11.858], [-4.798, -9.253, 11.972], [-7.993, -6.774, 11.981], [-4.796, -1.31, 12.531], [-4.78, -5.101, 12.526], [-5.915, -7.154, 15.235], [-9.11, -8.838, 15.233], [-2.598, -1.318, 15.277], [-2.601, -5.072, 15.288], [-5.955, -3.205, 15.274], [-4.778, -1.219, 18.082], [-4.794, -8.962, 18.093], [-7.979, -7.016, 18.139], [-4.774, -5.149, 18.084], [-1.567, -3.179, 18.121]]}}], "notes_on_the_results": {"notes": ["in cells 1 and 2 the two interfaces together are rich in the semiconductor's anions, as the search could choose among a face's endings and add atoms; a real contact with fewer to draw on could have another barrier", "a negative interface energy may mean that the two crystals gain by reacting, or may come from where a free chemical potential was put in its range. The barrier is that of the arrangements found, and another search could give a different one", "the search could add or remove atoms at the chemical potentials given, as if from a reservoir, and the interface energy includes what that gained; had the two crystals been their only source, with pure elements left over, the same cells would give 0.04 J/m², or less if those elements reacted in turn"]}, "run_times": ["structure search with the learned potential PET-MAD, 2 runs (139 to 181 atoms): 596 to 1,202 s each on 16 vCPUs (AMD EPYC).", "r²SCAN relaxation in our DFT code, 2 runs (139 to 181 atoms): 203 to 296 s each on 16 vCPUs (AMD EPYC).", "r²SCAN single point in our DFT code (181 atoms): 1,146 s on 16 vCPUs (AMD EPYC).", "r²SCAN single point in our DFT code (139 atoms): 126 s on 16 vCPUs (AMD EPYC)."]}